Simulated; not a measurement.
{"formula": "C3H3LiMnO6", "space_group": "P2_13", "property": "band gap", "method": {"name": "HSE06, without phonons or spin–orbit coupling", "program": "dft"}, "notes": ["HSE06's band edges were sought on its k-mesh, at points where the ground state's bands lie at or near their edges, and where its own levels pointed to a narrower gap. So a place that symmetry doesn't fix is usually taken from those bands, and is only rough.", "Excitations within a partly filled d shell can absorb light far below this gap.", "Coordinates of k are in the reciprocal axes of the conventional cell.", "The remaining notes are on the crystal's structure and ground state.", "r²SCAN+U+rVV10 can choose the wrong magnetic order, or give one to a crystal that really has none."], "caution": "The crystal's structure or ground state is in some doubt; see the notes after the results.", "structure": {"cell": {"a": 8.658}, "sites": [["Li", "4a", 0.0814, 0.0814, 0.0814], ["Mn", "4a", 0.6125, 0.6125, 0.6125], ["H", "12b", 0.0288, 0.4526, 0.7621], ["C", "12b", 0.0165, 0.2386, 0.4047], ["O", "12b", 0.0512, 0.1223, 0.3258], ["O", "12b", 0.0513, 0.8565, 0.1453]], "relaxed_in": "r²SCAN+U+rVV10 (U = 1.7 eV on Mn)", "starting_structure": "a calculated one from the Materials Cloud three-dimensional crystals database, as copied in the data set Massive Atomic Diversity"}, "values": {"band_gap_eV": 4.9, "gap_type": "direct", "valence_top_at": "near k = (0.5, 0.5, 0.38)", "conduction_bottom_at": "near k = (0.5, 0.5, 0.38)", "least_direct_gap_eV": 4.9, "sizes_of_the_largest_moments_within_atomic_spheres_μB": {"Mn": 4.29}}, "ground_state": {"method": "r²SCAN+U+rVV10", "program": "dft", "energy_above_hull_meV_per_atom": 141, "band_gap_eV": 3.68, "magnetic_order": "antiferromagnetic", "kind_of_order_is_decided_in_this_method": false}, "notes_on_the_results": {"notes": ["The remaining notes are on the crystal's structure and ground state.", "The magnetic order is undecided, since the lowest states are too close to rank with confidence.", "The gap depends on the order: in r²SCAN+U+rVV10 and on the same k-points, another state, with a net moment of 5.0 μB per formula unit, has a gap that is 0.09 eV narrower."], "on_the_method": {"known_error": "We have no test on such salts of divalent manganese, and in our tests on ten ionic halides without moments, to which it gave 4 to 6 eV, HSE06 was 1.1 to 2.6 eV narrower than the measured band gap."}}, "run_times": {"this_property": ["HSE06 single point with band energies (56 atoms, 3×3×3 k-mesh, bands at 9 k-points, spin-polarised): 2.4 min on 32 vCPUs (AMD EPYC)."]}}